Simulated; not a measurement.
{"formula": "Cs3RbW2S8", "space_group": "P-3m1", "property": "effective masses", "method": {"name": "r²SCAN+rVV10 without spin–orbit coupling or phonons, as the bare bands' conductivity masses, averaged over each edge's carriers at 300 K", "program": "The DFT code and BoltzTraP2 26.3.1", "known_error": "We have no test on bands as narrow as its holes', whose masses depend strongly on the functional, and whose real carriers often hop as small polarons, while in our tests the electrons' masses of 12 semiconductors were 8% off HSE06's."}, "notes": ["A carrier's mass is the harmonic mean over directions.", "The distance to the next band is the least at one k-point, among the states within 0.1 eV of the edge.", "Spin–orbit coupling on its heavy atoms can change the masses markedly.", "Coordinates of k are in the reciprocal axes of the conventional cell.", "The remaining notes are on the crystal's structure and ground state.", "The gap in r²SCAN+rVV10 is typically 20 to 30% too narrow, by our tests."], "caution": "Some of these results are doubtful; see the notes after them.", "structure": {"cell": {"a": 7.425, "c": 10.076}, "sites": [["Cs", "1a", 0, 0, 0], ["Cs", "2d", "1/3", "2/3", 0.352], ["Rb", "1b", 0, 0, 0.5], ["W", "2d", "1/3", "2/3", 0.7938], ["S", "2d", "1/3", "2/3", 1.0086], ["S", "6i", 0.1732, 0.8268, 0.7179]], "relaxed_in": "r²SCAN+rVV10", "starting_structure": "a calculated one from the Alexandria database"}, "values": {"electron_mass_mₑ": 1.6, "electron_masses_by_direction_mₑ": {"in the ab plane": 1.4, "along c": 2.4}, "electron_density_of_states_mass_mₑ": 3.3, "effective_density_of_conduction_states_at_300_K_per_cm3": 1.5e+20, "conduction_bottom_at": "M", "distance_to_the_next_conduction_band_eV": 0.14, "hole_mass_mₑ": 3.4, "hole_masses_by_direction_mₑ": {"in the ab plane": 2.6, "along c": 9.3}, "hole_density_of_states_mass_mₑ": 12, "effective_density_of_valence_states_at_300_K_per_cm3": 1.1e+21, "valence_top_at": "near k = (0.2, 0, 0.16)", "distance_to_the_next_valence_band_eV": 0.0}, "ground_state": {"method": "r²SCAN+rVV10", "program": "dft", "energy_above_hull_meV_per_atom": 64, "magnetic_order": "none"}, "notes_on_the_results": {"notes": ["The valence band comes within 0.02 eV of its top at M too.", "With spin–orbit coupling the valence top is at Γ, so the holes' masses may differ from these."]}, "run_times": {"this_property": ["r²SCAN+rVV10 single point with band energies, 5 runs (14 atoms, 18 k-points): from 6 s (bands at 24 k-points) to 31 s (bands at 320 k-points) on 16 vCPUs (Intel Xeon), summing to 99 s.", "r²SCAN+rVV10 single point with band energies (14 atoms, 18 k-points, bands at 1 k-point): 11 s on 4 vCPUs (Intel Xeon).", "BoltzTraP2, band interpolation and Boltzmann transport (14 atoms, 10 bands, 382 irreducible k-points): 4 s on 4 vCPUs (Intel Xeon).", "Together these used 27 vCPU-minutes."]}}